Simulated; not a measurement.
{"formula": "Nb4RhPt3", "space_group": "C2/m", "property": "surface energy and work function", "of": {"face": "(0 0 1)", "terminations": ["Nb, with Pt at 0.87 Å, Nb at 1.78 Å and Rh at 2.66 Å beneath it as cut", "Pt, with Nb at 0.91 Å, Pt at 1.78 Å, Nb at 2.69 Å and Rh at 3.57 Å beneath it as cut"]}, "method": {"name": "r²SCAN on a slab", "program": "dft", "known_error": "In our r²SCAN tests, work functions were 0.2 eV too low on average and up to 0.7 (37 faces of 16 crystals), and five elements' mean surface energies within 21% of measurement; compounds' are untested."}, "notes": ["The surface stress is rough: in our test on one face of a metal, it went from 0.8 to 1.9 N/m with the mesh and the thickness.", "The cut breaks 33.4 Nb–Pt (2.84 to 2.86 Å), 11.1 Nb–Nb (2.83 Å) and 11.1 Pt–Pt (2.81 Å) bonds per nm², for the two new faces together.", "The slab's two sides differ, so its energy and stress are their means, and any pair of numbers is in the order of the terminations.", "The slab is bare and stoichiometric. A learned potential (PET-OMat) chose its cut and starting positions, from which r²SCAN relaxed it, with its middle held. A reconstruction may have been missed, and no other thickness was tried.", "The values leave out spin–orbit coupling."], "structure": {"cell": {"a": 9.036, "b": 3.971, "c": 7.946, "beta": 116.09}, "sites": [["Nb", "4i", 0.2481, 0, 0.3725], ["Nb", "4i", 0.252, 0, 0.8774], ["Rh", "2a", 0, 0, 0], ["Pt", "2c", 0, 0, 0.5], ["Pt", "4i", 0.4997, 0, 0.7499]], "relaxed_in": "r²SCAN", "starting_structure": "a calculated one from the Open Quantum Materials Database", "slab": {"atoms": 16, "thickness_A": 14.3, "surface_cell": {"a": 3.97, "b": 4.94, "gamma": 113.7}}}, "values": {"mean_surface_energy_J_per_m2": 2.66, "work_function_eV": [3.55, 4.64], "mean_tensile_surface_stress_averaged_over_directions_N_per_m": 2.1, "outer_atoms_move_out_from_slab_middle_A": [{"Nb": -0.23}, {"Pt": -0.17}]}, "ground_state": {"method": "r²SCAN", "program": "dft", "energy_above_hull_meV_per_atom": 0, "magnetic_order": "none"}, "notes_on_the_results": {"notes": ["Another cut of this face gives 2.66 J/m²."]}, "run_times": {"this_property": ["The learned potential PET-OMat, first guess at the structure, which DFT may not use (8 atoms): 9 s on 4 vCPUs (AMD EPYC).", "The learned potential PET-OMat, screening and relaxations of candidate slabs, 3 runs (at most 112 atoms): from 33 s (1 face) to 2.9 min (16 faces) on 16 vCPUs (AMD EPYC), summing to 4.0 min.", "r²SCAN relaxation in a fixed cell, 5 runs (cell with vacuum): from 37 s (16 atoms, 100 k-points, 5 steps) to 4.7 min (48 atoms, 25 k-points, 5 steps) on 16 vCPUs, summing to 7.7 min.", "r²SCAN single point, 10 runs: from 19 s (16 atoms, 196 k-points, cell with vacuum) to 3.0 min (48 atoms, 56 k-points, cell with vacuum) on 16 vCPUs, summing to 9.5 min.", "Together these used 5.7 vCPU-hours.", "These runs were for 5 cuts of its faces together."]}}